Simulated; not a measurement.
{"formula": "Y3Sc7Rh4", "space_group": "C2/m", "property": "Bader charges", "method": {"name": "r²SCAN, with Bader's analysis of the density", "program": "our DFT code", "known_error": "In our tests on over 100 crystals, our DFT code's and VASP's mean charges of an element differed by 0.01 e in the median, and by about 0.3 e at most, in perchlorates, where our DFT code's match a calculation with all the electrons."}, "notes": ["Sites are numbered by element in the order of the structure's list, and are given only where an element's atoms differ by 0.05 e or more.", "A Bader charge is not an oxidation state: in a salt it's usually smaller, and in an alloy it also counts how the atoms share the space.", "Our own script averages the atoms' charges, and gives any maximum of the density on a bond between two like atoms of a non-metal or metalloid to those atoms.", "Electrons between the atoms, as in an electride, count as an atom's unless the density has a maximum there."], "caution": "The crystal's structure or ground state is in some doubt; see the notes after the results.", "values": {"mean_charges_e": {"Y": 1.46, "Sc": 0.97, "Rh": -2.8}, "charges_of_unlike_sites_e": {"Y1": 1.66, "Y2": 1.36, "Sc1": 0.33, "Sc2": 0.81, "Sc3": 1.36, "Sc4": 1.07, "Rh1": -2.89, "Rh2": -2.7}, "mean_basin_volumes_Å3": {"Y": 18.4, "Sc": 16.3, "Rh": 35.8}}, "structure": {"cell": {"a": 17.61, "b": 3.86, "c": 10.822, "beta": 121.89}, "sites": [["Y", "2a", 0, 0, 0], ["Y", "4i", 0.3163, 0, 0.3118], ["Sc", "2c", 0, 0, 0.5], ["Sc", "4i", 0.168, 0, 0.4085], ["Sc", "4i", 0.318, 0, 0.9764], ["Sc", "4i", 0.4943, 0, 0.7242], ["Rh", "4i", 0.119, 0, 0.8248], ["Rh", "4i", 0.3533, 0, 0.7678]], "relaxed_in": "r²SCAN", "starting_structure": "a calculated one from the Alexandria database"}, "ground_state": {"method": "r²SCAN", "program": "our DFT code", "energy_above_hull_meV_per_atom": 83, "magnetic_order": "antiferromagnetic", "kind_of_order_is_decided_in_this_method": false}, "notes_on_the_results": {"notes": ["The remaining notes are on the crystal's structure and ground state.", "The magnetic order is undecided, since the lowest states are too close to rank with confidence. DFT often gives a metal weak moments that the real one lacks, so this one's may not be real."]}, "run_times": {"this_property": ["Our DFT code, r²SCAN single point with Bader charges (28 atoms, 192 k-points, spin-polarised): 9.9 min on 16 vCPUs (Intel Xeon)."]}}